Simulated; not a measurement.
{"formula": "Ge8Se7S", "space_group": "P-1", "property": "point defect", "of": {"defect": "Se on S's site"}, "method": {"name": "HSE06 supercell at one k-point, with the atoms relaxed from where r²SCAN+rVV10 left them after a search in PBEsol, and corrected for its size, with r²SCAN+rVV10's changes of energy in a larger supercell of 192 atoms", "program": "VASP 6.6.1, with our DFT code for the band gap and the permittivities, and pydefect 0.10.1 for the correction", "known_error": "This sort of defect wasn't checked systematically, but donors' levels deeper than 0.1 eV were 0.3 eV from measured ones on average, and anion vacancies' 0.5 eV; those tests had no larger supercell and no relaxation in the hybrid."}, "notes": ["Charges from +2 to −2 were calculated, in a supercell of 96 atoms whose images lie 12.4 Å apart. There, at one mean-value k-point, away from Γ, VASP relaxed 26 defect structures with PBEsol, and then, with r²SCAN+rVV10, the best at each charge that the defect held. A relaxation stops, often at its first step in the second functional, once it is predicted to gain under 4 meV more in the first or 8 meV in the second, and that gain is counted. One that runs out of steps may have up to 50 meV left. The size correction (after Kumagai and Oba) uses a static permittivity of 17 to 22 by axis.", "An electron that might trap itself beside it wasn't sought. Only the nearest neighbours are listed, so longer bonds may be left out."], "caution": "The crystal's structure or ground state is in some doubt; see the notes after the results.", "values": {"host_band_gap_eV": 1.43, "stable_charges": [0], "transition_levels": []}, "structure": {"cell": {"a": 8.805, "b": 8.805, "c": 11.539, "alpha": 73.81, "beta": 73.65, "gamma": 62.17}, "sites": [["Ge", "2i", 0.088, 0.2162, 0.1227], ["Ge", "2i", 0.0898, 0.4721, 0.6256], ["Ge", "2i", 0.1533, 0.0244, 0.8768], ["Ge", "2i", 0.1587, 0.7781, 0.3762], ["Ge", "2i", 0.3332, 0.7267, 0.6297], ["Ge", "2i", 0.3495, 0.4641, 0.1214], ["Ge", "2i", 0.4004, 0.2845, 0.8785], ["Ge", "2i", 0.409, 0.0274, 0.3754], ["Se", "2i", 0.0305, 0.5211, 0.1459], ["Se", "2i", 0.1023, 0.0964, 0.3512], ["Se", "2i", 0.1471, 0.1537, 0.6481], ["Se", "2i", 0.2808, 0.7701, 0.1469], ["Se", "2i", 0.358, 0.3437, 0.3496], ["Se", "2i", 0.3936, 0.4076, 0.6505], ["Se", "2i", 0.4698, 0.9778, 0.8529], ["S", "2i", 0.2156, 0.7361, 0.8467]], "relaxed_in": "r²SCAN+rVV10", "starting_structure": "an ordered model of a disordered alloy, made by putting other elements into a structure from the Materials Project or the Crystallography Open Database and relaxing it with the learned potential PET-OMat"}, "ground_state": {"method": "r²SCAN+rVV10", "program": "our DFT code", "energy_above_hull_meV_per_atom": 30, "magnetic_order": "none"}, "notes_on_the_results": {"notes": ["VASP then relaxed the perfect cell and two of the defect's structures in HSE06, on the same lattice but without dispersion forces. The perfect cell's atoms moved by up to 0.02 Å, which gained 0.04 eV, and the defect's structures were given the same moves beforehand. The valence-band top is the perfect cell's highest level, moved by r²SCAN's step from its k-point to the true top. The gap of 1.43 eV is HSE06's by our DFT code on r²SCAN's structure, plus the 0.02 eV by which relaxing widened it at the cell's k-point.", "With r²SCAN+rVV10, VASP also relaxed the states that are stable or nearly so in a larger supercell, of 192 atoms whose images lie 16.4 Å apart, and corrected them likewise. That changed their energies by 0.00 eV at 0. HSE06 wasn't run in that cell, and its energies at those charges are given the same changes.", "The defect is neutral at every Fermi level, with no level found in the gap. No positive state was found to be stable in the gap. No negative state was found to be stable in the gap.", "Counting from the valence-band top, the study from r²SCAN+rVV10's energies, in HSE06's gap of 1.41 eV on r²SCAN's structure, has no level in the gap.", "At a charge of 0, it has 3 Ge at 2.56 Å, where S had 3 Ge at 2.43 Å.", "The defect's own relaxation in HSE06 gained 0.02 eV at +2 and 0.01 eV at 0.", "The remaining notes are on the crystal's structure and ground state.", "At its size, the gap in r²SCAN+rVV10 is typically 20 to 40% too narrow, by our tests, and can be under half the real one."]}, "run_times": {"this_property": ["Our DFT code, r²SCAN single point, 2 runs (32 atoms): 56 s (18 k-points) and 95 s (60 k-points) on 4 vCPUs (Intel Xeon).", "Our DFT code, r²SCAN single point with band energies (32 atoms, 18 k-points, bands at 68 k-points): 4 s on one H100 GPU.", "Our DFT code, r²SCAN single point with band energies, 2 runs (32 atoms): 54 s (32 k-points, bands at 4 k-points) and 77 s (18 k-points, bands at 52 k-points) on 4 vCPUs (Intel Xeon 6975P-C).", "Our DFT code, HSE06 single point with band energies (32 atoms, 12 k-points, bands at 9 k-points): 14 min on 32 vCPUs (Intel Xeon).", "Our DFT code, r²SCAN DFPT Γ-point phonons, permittivity and Born charges with their ground state (32 atoms, 48 k-points, 100-point k-mesh for the density and further k-points of its own for the field's response): 9.6 min on 32 vCPUs (AMD EPYC).", "pydefect, finite-size charge corrections, 24 runs: 2 to 4 s each on 4 vCPUs, summing to 73 s.", "Its runs, timed or not, include those on the perfect crystal, and the semilocal search for the defect's structures."]}}